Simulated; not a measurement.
{"material": "Fm-3m GdSb(100) on P2₁/m MoTe₂(001)", "family": "joints between two conductors", "design": {"substrate": "MoTe2 P2_1/m", "film": "GdSb", "fit": 1}, "method": "One abrupt interface between two stoichiometric slabs in vacuum, at 0 K, with the film strained to the substrate. Indices are on the axes of each space group's standard setting. Each crystal was relaxed beforehand in r²SCAN+rVV10 in VASP. The learned potential PET-MAD ranked its faces and endings, and with D3 chose the arrangement, and but for magnetic metals and some other magnets set the film's thinning and inner displacements and each slab's far face, which DFT holds as they are. r²SCAN+rVV10 in our DFT code (PAW, 480 eV, dipole correction) relaxed up to 6 Å on each side of the interface, and the same atoms of each slab alone, for up to three pairs of endings. The values are those of the pair with the highest work of separation less the cost of its two cuts, which is the potential's less what the bare slabs gain in DFT.", "check_against_measurements": {"summary": "The works were compared with published values for 30 pairs. The 6 pairs of solid elements, whose values rest on estimated surface energies, were 0.27 J/m² off (root mean square), but the 24 of a metal on a carbide, nitride or boride, mostly measured as liquid drops and then raised by 28% (the median by which the solid metals' calculated surface energies exceed their liquids' measured surface tensions), were 1.3 J/m² too high on average, and their differences hardly beat predicting none (1.15 against 1.26 J/m²). The work functions of 41 faces, nearly all of elements, were 0.31 eV off, and 0.11 eV too low on average. Works between other compounds, and the distance, are unchecked. About a fifth of the library was added after this comparison: most of its magnets, ordered alloys and semimetals, every crystal of over 24 atoms, and those with Pr, Nd or a noble gas.", "properties": {"work of separation": {"bar": "missed, with an error in a change of 1.18 J/m², against a bar of 0.45 and 1.44 for predicting no change", "least_change_taken_as_resolved": "1.45 J/m²"}, "contact potential": {"bar": "missed, with an error in a change of 0.41 eV, against a bar of 0.30 and 0.82 for predicting no change", "least_change_taken_as_resolved": "0.45 eV"}}}, "known_limit": "Where our DFT code holds a lanthanide's 4f shell in the core, it uses pslibrary's PAW files with an added f projector. That projector was set by agreement with VASP, so a repeat in VASP isn't wholly independent.", "warnings": ["The 4f electrons of Gd are held in the core, as for a trivalent atom, by pslibrary's PAW files with an added f projector that was set by agreement with VASP.", "Nothing tests how far the two crystals would react in time, or whether this interface could be grown. Other faces, endings or oxygen contents can give very different values."], "caution": "Some of these results are doubtful; see the notes after them.", "substrate": {"formula": "MoTe2", "space_group": "P2_1/m", "lattice_lengths_A": [6.331, 3.497, 14.167], "face": "(001)", "cells_in_the_ending": 1, "outer_planes_before_relaxing": "Te, Te at 0.6 Å, Mo₂ at 2.1 Å", "on_the_relaxed_bare_face": "each element's outermost atom lies at a depth of 0.0 Å for Te and 1.9 Å for Mo", "bare_work_function_eV": 4.77}, "film": {"formula": "GdSb", "space_group": "Fm-3m", "lattice_lengths_A": [6.228, 6.228, 6.228], "face": "(100)", "cells_in_the_ending": 1, "outer_planes_before_relaxing": "GdSb, GdSb at 3.1 Å", "on_the_relaxed_bare_face": "each element's outermost atom lies at a depth of 0.0 Å for Sb and 0.2 Å for Gd", "note": "The lattice lengths are the unstrained crystal's, and the bare levels the strained film's.", "bare_work_function_eV": 4.13}, "fit": "6 cells of GdSb(100) on 5 of MoTe₂(001), with [03-1] along [120], in 110.7 Å² and 108 atoms; the film is strained by −0.4% and −4.5% in the plane and +0.7% along its normal", "values": {"work_of_separation_J_per_m2": 0.42, "shortest_distance_across_A": 3.25, "contact_potential_eV": -0.63}, "standard_errors": {"work_of_separation_J_per_m2": 0.01, "contact_potential_eV": 0.01, "shortest_distance_across_A": 0.01}, "definitions": {"work_of_separation_J_per_m2": "The energy to part the interface into two relaxed slabs, with the film still strained.", "shortest_distance_across_A": "The shortest distance between an atom of the substrate and one of the film.", "contact_potential_eV": "The film's work function less the substrate's, on the bare faces that join.", "standard_errors": "Rough allowances for tied endings, a field in a slab, charge in r²SCAN's bands or a semimetal's gap on the k-mesh. They aren't statistical, and leave out the method's own error."}, "search": ["the learned potential PET-MAD, with D3's dispersion, relaxed 32 placings of 2 pairs of endings, and has a work of separation of 0.57 J/m² for this one", "MoTe₂ ends, before relaxing and in one cell of its face, in Te, Te at 0.6 Å, Mo₂ at 2.1 Å", "GdSb ends, before relaxing and in one cell of its face, in GdSb, GdSb at 3.1 Å", "the potential has no spin, and was given Y in place of Gd"], "other_endings": ["in the same DFT with MoTe₂ ending in another arrangement of the same planes, which ranks 0.02 J/m² behind: contact potential −0.62 eV and work of separation 0.40 J/m², with a bare work function of 4.75 eV for MoTe₂ and Gd–Te nearest across (its joined cell's furthest atom, of Te, moved 0.32 Å)", "another pair of endings ties with the first, in this ranking or in the potential's alone, so its values could have come first"], "bonding": "shortest distance across 3.25 Å (Gd–Te, the film's atom first); contacts within 1.17 times their covalent radii and 0.7 Å of both atoms' shortest: Gd–Te 5.4 per nm² at 3.25–3.76 Å", "structure": {"cell_A": [[-6.995, 6.331, 0.0], [-10.492, -6.331, 0.0], [0.0, 0.0, 38.4]], "symbols": "Te Te Mo Mo Te Te Te Te Mo Mo Te Te Te Te Mo Mo Te Te Te Te Mo Mo Te Te Te Te Mo Mo Te Te Te Te Mo Mo Te Te Te Te Mo Mo Te Te Te Te Mo Mo Te Te Te Te Mo Mo Te Te Te Te Mo Mo Te Te Gd Sb Gd Sb Gd Sb Gd Sb Gd Sb Gd Sb Gd Sb Gd Sb Gd Sb Gd Sb Gd Sb Gd Sb Gd Sb Gd Sb Gd Sb Gd Sb Gd Sb Gd Sb Gd Sb Gd Sb Gd Sb Gd Sb Gd Sb Gd Sb", "substrate_atoms": 60, "positions_from_the_learned_potential_A": [[-6.12, -1.29, 7.42], [-11.36, 1.9, 7.99], [-4.37, -1.95, 9.37], [-13.12, 0.33, 9.57], [-6.12, -3.53, 10.92], [-4.37, -0.33, 11.52], [-11.33, 3.44, 14.46], [-6.07, 0.21, 15.0], [-6.01, -2.23, 16.44], [-11.35, 1.75, 16.53], [-4.3, -0.67, 18.04], [-13.04, 2.42, 18.53], [-2.62, -1.29, 7.42], [-7.87, 1.9, 7.99], [-7.87, 4.38, 9.37], [-9.62, 0.33, 9.57], [-9.62, 2.8, 10.92], [-0.87, -0.33, 11.52], [-7.88, 3.46, 14.37], [-2.53, 0.17, 14.96], [-9.58, 4.07, 16.43], [-8.01, 1.72, 16.37], [-7.81, 5.57, 18.01], [-9.56, 2.29, 18.45], [-6.12, 5.04, 7.42], [-4.37, 1.9, 7.99], [-14.86, -1.95, 9.37], [-6.12, 0.33, 9.57], [-6.12, 2.8, 10.92], [-14.86, -0.33, 11.52], [-4.37, 3.35, 14.31], [-16.58, 0.25, 15.05], [-6.07, 4.07, 16.27], [-4.17, 1.73, 16.45], [-14.83, -0.75, 17.84], [-6.12, 2.29, 18.2], [-13.11, -1.29, 7.42], [-11.36, -4.43, 7.99], [-11.36, -1.95, 9.37], [-2.62, 0.33, 9.57], [-13.11, -3.53, 10.92], [-11.37, -0.33, 11.52], [-11.34, -3.06, 14.35], [-13.11, 0.26, 14.94], [-13.1, -2.26, 16.22], [-11.41, -4.59, 16.6], [-11.39, -0.72, 17.77], [-13.15, -3.72, 18.46], [-9.61, -1.29, 7.42], [-7.87, -4.43, 7.99], [-7.87, -1.95, 9.37], [-16.61, 0.33, 9.57], [-9.62, -3.53, 10.92], [-7.87, -0.33, 11.52], [-7.8, -2.91, 14.49], [-9.69, 0.18, 14.87], [-9.69, -2.28, 16.31], [-7.79, -4.56, 16.6], [-7.91, -0.7, 17.8], [-9.61, -3.85, 18.48], [-6.1, 2.5, 30.7], [-13.97, -2.25, 30.98], [-13.97, -2.25, 27.79], [-6.1, 2.5, 27.7], [-6.1, 2.51, 24.66], [-13.97, -2.24, 24.65], [-13.96, -2.26, 21.5], [-6.1, 2.53, 21.62], [-10.18, 3.56, 30.7], [-7.56, 5.14, 30.98], [-7.56, 5.14, 27.79], [-10.18, 3.56, 27.7], [-10.18, 3.57, 24.64], [-7.56, 5.14, 24.66], [-7.57, 5.14, 21.5], [-10.22, 3.6, 21.6], [-7.27, -1.72, 30.7], [-4.65, -0.14, 30.98], [-4.64, -0.14, 27.79], [-7.27, -1.72, 27.7], [-7.27, -1.71, 24.59], [-4.66, -0.13, 24.66], [-4.66, -0.13, 21.5], [-7.29, -1.7, 21.48], [-11.35, -0.66, 30.7], [-8.73, 0.92, 30.98], [-8.72, 0.92, 27.79], [-11.35, -0.66, 27.7], [-11.35, -0.66, 24.57], [-8.74, 0.93, 24.66], [-8.74, 0.96, 21.54], [-11.35, -0.65, 21.4], [-15.43, 0.39, 30.7], [-12.81, 1.97, 30.98], [-12.8, 1.97, 27.79], [-15.43, 0.39, 27.7], [-15.43, 0.38, 24.59], [-12.82, 1.98, 24.72], [-12.83, 1.99, 21.66], [-15.43, 0.38, 21.5], [-2.02, 1.45, 30.7], [-9.89, -3.3, 30.98], [-9.89, -3.3, 27.79], [-2.02, 1.45, 27.7], [-2.03, 1.44, 24.64], [-9.9, -3.3, 24.71], [-9.89, -3.3, 21.64], [-2.01, 1.4, 21.61]], "relaxed_positions_A": [[-6.12, -1.29, 7.42], [-11.36, 1.9, 7.99], [-4.37, -1.95, 9.37], [-13.12, 0.33, 9.57], [-6.12, -3.53, 10.92], [-4.37, -0.33, 11.52], [-11.35, 3.34, 14.59], [-6.11, 0.07, 15.08], [-6.1, -2.36, 16.54], [-11.37, 1.66, 16.67], [-4.37, -0.77, 18.11], [-13.08, 2.29, 18.66], [-2.62, -1.29, 7.42], [-7.87, 1.9, 7.99], [-7.87, 4.38, 9.37], [-9.62, 0.33, 9.57], [-9.62, 2.8, 10.92], [-0.87, -0.33, 11.52], [-7.9, 3.36, 14.5], [-2.59, 0.08, 15.15], [-9.58, 3.96, 16.55], [-7.9, 1.65, 16.57], [-7.84, 5.5, 18.12], [-9.56, 2.18, 18.6], [-6.12, 5.04, 7.42], [-4.37, 1.9, 7.99], [-14.86, -1.95, 9.37], [-6.12, 0.33, 9.57], [-6.12, 2.8, 10.92], [-14.86, -0.33, 11.52], [-4.39, 3.29, 14.44], [-16.61, 0.14, 15.15], [-6.11, 3.96, 16.42], [-4.37, 1.67, 16.6], [-14.85, -0.86, 18.0], [-6.14, 2.26, 18.47], [-13.11, -1.29, 7.42], [-11.36, -4.43, 7.99], [-11.36, -1.95, 9.37], [-2.62, 0.33, 9.57], [-13.11, -3.53, 10.92], [-11.37, -0.33, 11.52], [-11.35, -3.09, 14.49], [-13.13, 0.15, 15.1], [-13.14, -2.37, 16.37], [-11.37, -4.66, 16.71], [-11.39, -0.83, 17.93], [-13.18, -3.91, 18.56], [-9.61, -1.29, 7.42], [-7.87, -4.43, 7.99], [-7.87, -1.95, 9.37], [-16.61, 0.33, 9.57], [-9.62, -3.53, 10.92], [-7.87, -0.33, 11.52], [-7.84, -3.03, 14.58], [-9.64, 0.09, 15.06], [-9.64, -2.37, 16.46], [-7.87, -4.66, 16.73], [-7.89, -0.78, 17.98], [-9.64, -3.95, 18.65], [-6.11, 2.47, 30.99], [-13.97, -2.28, 31.27], [-13.97, -2.28, 28.08], [-6.1, 2.47, 27.99], [-6.1, 2.47, 24.93], [-13.96, -2.28, 24.91], [-13.96, -2.31, 21.77], [-6.1, 2.46, 21.84], [-10.19, 3.52, 30.99], [-7.56, 5.1, 31.27], [-7.56, 5.1, 28.08], [-10.18, 3.52, 27.99], [-10.18, 3.52, 24.9], [-7.56, 5.1, 24.93], [-7.55, 5.1, 21.8], [-10.2, 3.54, 21.79], [-7.27, -1.75, 30.99], [-4.65, -0.17, 31.27], [-4.65, -0.17, 28.08], [-7.27, -1.75, 27.99], [-7.27, -1.76, 24.88], [-4.65, -0.17, 24.93], [-4.64, -0.19, 21.81], [-7.27, -1.75, 21.71], [-11.35, -0.7, 30.99], [-8.73, 0.88, 31.27], [-8.73, 0.88, 28.08], [-11.35, -0.7, 27.99], [-11.35, -0.7, 24.87], [-8.73, 0.88, 24.92], [-8.75, 0.89, 21.81], [-11.34, -0.71, 21.61], [-15.43, 0.36, 30.99], [-12.81, 1.94, 31.27], [-12.81, 1.94, 28.08], [-15.43, 0.36, 27.99], [-15.43, 0.35, 24.88], [-12.81, 1.93, 24.96], [-12.82, 1.95, 21.88], [-15.42, 0.33, 21.72], [-2.03, 1.41, 30.99], [-9.89, -3.34, 31.27], [-9.89, -3.34, 28.08], [-2.02, 1.41, 27.99], [-2.02, 1.4, 24.91], [-9.89, -3.34, 24.96], [-9.87, -3.36, 21.88], [-1.99, 1.37, 21.82]], "largest_force_eV_per_A": 0.046}, "notes_on_the_results": {"warnings": ["MoTe₂ has few states at its Fermi level, which its faces, strain or doping can therefore move, and it's calculated without spin–orbit coupling.", "GdSb has few states at its Fermi level, which its faces, strain or doping can therefore move, and it's calculated without spin–orbit coupling."]}, "run_times": ["structure search with the learned potential PET-MAD and D3 (108 atoms): 106 s on 16 vCPUs (AMD EPYC).", "r²SCAN+rVV10 relaxation of a slab in our DFT code, 3 runs (48 to 108 atoms): 353 to 2,877 s each on 16 vCPUs (AMD EPYC).", "r²SCAN+rVV10 single point of a slab in our DFT code, 2 runs (108 atoms): 4,715 to 5,097 s each on 60 vCPUs (Intel Xeon).", "r²SCAN+rVV10 relaxation of a slab in our DFT code, 2 runs (60 atoms): 70 to 146 s each on 16 vCPUs (AMD EPYC).", "r²SCAN+rVV10 single point of a slab in our DFT code, 2 runs (60 atoms): 186 to 240 s each on 16 vCPUs (AMD EPYC).", "r²SCAN+rVV10 single point of a slab in our DFT code (48 atoms): 339 s on 16 vCPUs (AMD EPYC)."]}